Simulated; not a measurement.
{"material": "amorphous Be₀.₈Si₀.₂O₁.₂ on monolayer WS₂", "family": "amorphous insulators on monolayer channels", "design": {"channel": "WS2", "host": "Be", "guest": "Si", "share": 0.2, "nitrogen": 0}, "what": "one periodic stack of amorphous Be₀.₈Si₀.₂O₁.₂ and monolayer WS₂, with two interfaces", "formula": "Be56W12H8O88S24Si14", "method": "A stack is periodic, with one perfect trigonal prismatic sheet of 12 formula units between the two faces of a film of the insulator. The film was melted and quenched alone by the learned potential PET-MAD, with every mass set to 25 u, and four hydrogens on each face, which extra anions balance (two H₂O in an oxide). Restraints kept it within 21 Å, the anions apart, and each hydrogen on an anion near its face. That potential, with D3's dispersion, laid the sheet on the film and set the stack's height. Then r²SCAN+rVV10 relaxed its atoms for up to about eight steps at Γ, and r²SCAN at one other k-point lined up the sheet and the film's middle by the potentials at their atoms. The insulator's edges are medians over 6 cells of the glass alone, which PET-MAD quenched and r²SCAN relaxed. They are from PBE0 with 1/ε∞ of exact exchange, in one snapshot of PET-MAD's zero-point and 300 K vibrations. The sheet is cut from the 2H crystal, as r²SCAN+rVV10 relaxes that. Its edges are the free sheet's in HSE06, each moved as spin–orbit coupling moves r²SCAN's. The code is our DFT code, but for the crystal, the spin–orbit shifts and the glass's ε∞, which are VASP's.", "check_against_measurements": {"summary": "This method failed its check, against 20 barriers for holes by photoemission on MoS₂ and WS₂ of one or more layers. A change of insulator was 1.31 eV off (root mean square), where 0.5 was allowed and predicting no change gives 1.28. The values were 1.0 eV off, and the worst, one each of TiO₂ and ZnO, 2.5 eV. Three changes of channel on silica were 0.95 eV off, against 0.57. Six conduction edges by internal photoemission were from 0.4 eV too low to 1.4 eV too high. These figures are from before hydrogen was tethered to the anions in the melt. The channel's gap, which the barrier for electrons subtracts, is unchecked, as are the density, the permittivity and the bonds.", "properties": {}}, "caveats": ["The barriers rest on the dipoles of the film's faces, which the potential and the assumed amount of hydrogen set, and the standard errors leave that out. The potential feels no long-range field, and nothing keeps a film unpolarised. So a stack's barriers are for the film's middle, between faces whose own can differ by 2 eV. An insulator that is grown on a sheet may meet it quite differently, and its screening of the sheet's gap isn't included.", "A stack has a gap if r²SCAN gives it over 0.3 eV at its one k-point. The others are averaged in, and the mean is unsound if they are the majority.", "By our own rule, a cell is partly crystallised if its cations' strongest Bragg peak is over half a perfect crystal's. Glassy ones have 0.15 to 0.4 of it, and some lie between.", "The hybrid's gaps of these glasses can miss those of real films by about 2 eV either way. Silica's is 9.9 eV against a measured 8.9 (Afanas'ev and Stesmans, 2000).", "The quick quench leaves defects in some films, such as molecules of water, or silicon with under four anions."], "this_stack": {"electron_barrier_ev": 3.174, "hole_barrier_ev": 3.091, "r2scan_gap_at_one_k_point_ev": 2.436}, "mean_of_all_stacks": {"electron_barrier_ev": 2.983, "hole_barrier_ev": 3.281, "percent_with_a_gap": 100.0}, "partly_crystallised": false, "strongest_bragg_peak_of_the_cations": 0.149, "closest_pair_across_without_hydrogen": {"atoms": "S–Be", "angstrom": 2.65}, "hydrogens_on_no_anion": 0, "oxygens_with_two_or_more_hydrogens": 0, "silicons_with_under_four_anions": 0, "quench_ps": 15.0, "structure_from_learned_potential": {"lattice_angstrom": [[10.97, 0.0, 0.0], [-5.485, 9.5, 0.0], [0.0, 0.0, 24.875]], "sites_fractional": [["W", 0.1473, 0.6576, 0.0657], ["S", 0.8129, 0.3237, 0.0028], ["S", 0.8139, 0.3244, 0.1282], ["W", 0.312, 0.9893, 0.0657], ["S", 0.9804, 0.6591, 0.0033], ["S", 0.9802, 0.6562, 0.1291], ["W", 0.1463, 0.1575, 0.0666], ["S", 0.8163, 0.8253, 0.0044], ["S", 0.8132, 0.824, 0.1299], ["W", 0.3134, 0.4906, 0.0652], ["S", 0.9802, 0.1568, 0.0031], ["S", 0.9803, 0.159, 0.1292], ["W", 0.4808, 0.8249, 0.0659], ["S", 0.1473, 0.4911, 0.0024], ["S", 0.1476, 0.4909, 0.1282], ["W", 0.4799, 0.3246, 0.0656], ["S", 0.1455, 0.9908, 0.0042], ["S", 0.1483, 0.9921, 0.1297], ["W", 0.6488, 0.658, 0.0663], ["S", 0.3124, 0.3221, 0.0032], ["S", 0.3139, 0.3264, 0.1281], ["W", 0.8141, 0.9909, 0.0665], ["S", 0.4824, 0.6584, 0.0037], ["S", 0.4805, 0.6569, 0.1285], ["W", 0.6471, 0.1571, 0.0659], ["S", 0.314, 0.8243, 0.0027], ["S", 0.3138, 0.8242, 0.1288], ["W", 0.8134, 0.4907, 0.0658], ["S", 0.4799, 0.1566, 0.0032], ["S", 0.477, 0.1562, 0.1274], ["W", 0.9807, 0.8246, 0.0672], ["S", 0.647, 0.4912, 0.0028], ["S", 0.6465, 0.4902, 0.1287], ["W", 0.9804, 0.3242, 0.0656], ["S", 0.6478, 0.9908, 0.003], ["S", 0.6469, 0.9913, 0.1289], ["O", 0.3244, 0.7142, 0.6682], ["Be", 0.2921, 0.4565, 0.548], ["O", 0.6617, 0.6224, 0.5782], ["O", 0.4059, 0.3375, 0.6878], ["O", 0.7564, 0.1094, 0.7583], ["O", 0.4005, 0.8868, 0.7452], ["O", 0.4527, 0.3737, 0.3291], ["O", 0.2059, 0.1255, 0.3205], ["O", 0.0423, 0.4844, 0.5153], ["Be", 0.8567, 0.0854, 0.6325], ["O", 0.9681, 0.0546, 0.7785], ["O", 0.7646, 0.4873, 0.2932], ["O", 0.5027, 0.005, 0.4531], ["Be", 0.522, 0.6504, 0.9058], ["O", 0.8966, 0.9753, 0.4838], ["Be", 0.9327, 0.4549, 0.4152], ["Be", 0.3276, 0.2483, 0.2941], ["Si", 0.1166, 0.7121, 0.3673], ["Be", 0.5288, 0.1538, 0.842], ["Be", 0.579, 0.9007, 0.275], ["Be", 0.7038, 0.2123, 0.7581], ["Si", 0.6108, 0.5792, 0.5153], ["Be", 0.3604, 0.9561, 0.4802], ["Be", 0.7155, 0.448, 0.4533], ["Si", 0.4969, 0.3713, 0.3935], ["Be", 0.9008, 0.8271, 0.3722], ["Be", 0.9825, 0.003, 0.4258], ["Be", 0.7442, 0.3562, 0.2676], ["Be", 0.8638, 0.7205, 0.6752], ["O", 0.0416, 0.6222, 0.5993], ["O", 0.6457, 0.2142, 0.5248], ["Si", 0.8492, 0.061, 0.5223], ["O", 0.9188, 0.0829, 0.5807], ["O", 0.8978, 0.8222, 0.7276], ["Be", 0.8832, 0.8077, 0.4829], ["Be", 0.1259, 0.2755, 0.8424], ["O", 0.8989, 0.2218, 0.4962], ["O", 0.9937, 0.7738, 0.5182], ["O", 0.3228, 0.6228, 0.7592], ["O", 0.4521, 0.4837, 0.7818], ["Be", 0.383, 0.6778, 0.6148], ["O", 0.1961, 0.3628, 0.4974], ["Be", 0.7484, 0.6174, 0.2866], ["O", 0.0286, 0.3897, 0.4171], ["Be", 0.3004, 0.7104, 0.4209], ["O", 0.9591, 0.2105, 0.8441], ["Be", 0.5635, 0.048, 0.5152], ["O", 0.6628, 0.259, 0.8109], ["O", 0.9533, 0.5781, 0.3776], ["O", 0.4426, 0.2292, 0.8811], ["O", 0.6134, 0.2677, 0.2285], ["Be", 0.6332, 0.9572, 0.5942], ["Be", 0.4584, 0.7824, 0.7414], ["O", 0.4092, 0.8194, 0.2798], ["O", 0.8936, 0.9629, 0.3707], ["O", 0.6684, 0.4536, 0.3952], ["O", 0.4257, 0.6083, 0.3219], ["Si", 0.292, 0.1076, 0.8556], ["Be", 0.2638, 0.1213, 0.4414], ["Be", 0.8392, 0.0855, 0.8047], ["O", 0.6128, 0.5969, 0.2611], ["O", 0.1949, 0.6227, 0.3476], ["Si", 0.2249, 0.5715, 0.7049], ["O", 0.8892, 0.3567, 0.6316], ["O", 0.1838, 0.7613, 0.4297], ["Si", 0.1363, 0.9537, 0.6426], ["O", 0.0688, 0.5507, 0.7021], ["Be", 0.5735, 0.9113, 0.8568], ["O", 0.2741, 0.3346, 0.5957], ["O", 0.7277, 0.9474, 0.8432], ["O", 0.2001, 0.0448, 0.5881], ["O", 0.4299, 0.8077, 0.385], ["O", 0.3557, 0.0514, 0.2619], ["Be", 0.0964, 0.8379, 0.466], ["Be", 0.7116, 0.7663, 0.7353], ["O", 0.6778, 0.9965, 0.5341], ["O", 0.2403, 0.9065, 0.6651], ["O", 0.6445, 0.4551, 0.7516], ["O", 0.7031, 0.0725, 0.6414], ["O", 0.3574, 0.0802, 0.8012], ["Be", 0.6092, 0.5561, 0.8033], ["Be", 0.5082, 0.3971, 0.8828], ["Be", 0.3698, 0.4715, 0.3544], ["O", 0.8155, 0.6982, 0.338], ["O", 0.6939, 0.0246, 0.3825], ["O", 0.8255, 0.2793, 0.2743], ["O", 0.981, 0.8437, 0.4274], ["O", 0.2094, 0.4214, 0.6872], ["O", 0.7012, 0.7186, 0.7979], ["O", 0.2192, 0.9637, 0.8909], ["O", 0.4044, 0.9669, 0.5407], ["Be", 0.3533, 0.4944, 0.4598], ["O", 0.1145, 0.0513, 0.6874], ["Be", 0.1636, 0.2017, 0.3658], ["O", 0.7004, 0.6925, 0.676], ["O", 0.4364, 0.4844, 0.9005], ["O", 0.2407, 0.993, 0.4791], ["Be", 0.8045, 0.552, 0.3533], ["O", 0.1445, 0.8422, 0.33], ["Be", 0.5745, 0.6864, 0.2987], ["Be", 0.6641, 0.3957, 0.8067], ["O", 0.2674, 0.5781, 0.5752], ["Be", 0.7163, 0.9995, 0.7115], ["O", 0.5613, 0.797, 0.608], ["Be", 0.7872, 0.2823, 0.4968], ["Si", 0.7651, 0.8176, 0.8528], ["O", 0.6147, 0.839, 0.7283], ["O", 0.7231, 0.6969, 0.4776], ["Be", 0.1265, 0.569, 0.5617], ["Be", 0.3301, 0.5067, 0.7961], ["O", 0.4763, 0.0516, 0.3496], ["Be", 0.0227, 0.0227, 0.8309], ["O", 0.4045, 0.2138, 0.544], ["Be", 0.7227, 0.4294, 0.706], ["O", 0.1706, 0.1523, 0.8468], ["Si", 0.3276, 0.4009, 0.6548], ["O", 0.1366, 0.1314, 0.4216], ["O", 0.9333, 0.8904, 0.8608], ["O", 0.4453, 0.5367, 0.515], ["Be", 0.2304, 0.9978, 0.3074], ["O", 0.8642, 0.0223, 0.6857], ["O", 0.4717, 0.7541, 0.8791], ["Be", 0.4657, 0.0211, 0.29], ["Si", 0.5334, 0.9801, 0.391], ["O", 0.2798, 0.5682, 0.4339], ["O", 0.981, 0.8124, 0.628], ["Si", 0.9605, 0.5175, 0.6506], ["O", 0.2078, 0.3624, 0.3558], ["O", 0.4402, 0.4745, 0.4136], ["Si", 0.6045, 0.6785, 0.6256], ["Be", 0.364, 0.7076, 0.332], ["Be", 0.5091, 0.4411, 0.2684], ["Be", 0.3164, 0.0455, 0.5444], ["O", 0.228, 0.4266, 0.8402], ["Be", 0.4039, 0.9686, 0.7944], ["O", 0.6103, 0.0451, 0.2592], ["O", 0.4005, 0.3058, 0.2389], ["Be", 0.7551, 0.9476, 0.3523], ["Be", 0.1739, 0.473, 0.3847], ["Si", 0.9691, 0.9896, 0.7201], ["Be", 0.5536, 0.2836, 0.5251], ["O", 0.8149, 0.3928, 0.4549], ["Be", 0.3204, 0.8518, 0.6916], ["O", 0.6982, 0.2793, 0.7035], ["Be", 0.4852, 0.4083, 0.7383], ["Be", 0.2865, 0.2075, 0.5763], ["O", 0.6642, 0.8484, 0.3025], ["Si", 0.0578, 0.3709, 0.4811], ["Be", 0.446, 0.1947, 0.2328], ["O", 0.6799, 0.726, 0.9032], ["O", 0.6406, 0.4769, 0.8498], ["O", 0.4166, 0.2242, 0.4229], ["O", 0.504, 0.9984, 0.8442], ["O", 0.6251, 0.4384, 0.5029], ["Be", 0.9974, 0.734, 0.5754], ["O", 0.4412, 0.5677, 0.6416], ["Be", 0.7544, 0.2351, 0.6548], ["O", 0.8441, 0.5573, 0.6748], ["H", 0.7049, 0.1283, 0.2698], ["H", 0.9042, 0.3096, 0.2978], ["H", 0.6295, 0.192, 0.2177], ["H", 0.3481, 0.789, 0.2491], ["H", 0.9305, 0.2645, 0.8656], ["H", 0.1179, 0.9156, 0.8953], ["H", 0.3427, 0.4522, 0.8812], ["H", 0.3758, 0.7327, 0.8831]]}, "structure_after_r2scan": {"lattice_angstrom": [[10.97, 0.0, 0.0], [-5.485, 9.5, 0.0], [0.0, 0.0, 24.875]], "sites_fractional": [["W", 0.1102, 0.6337, 0.0674], ["S", 0.7764, 0.3004, 0.0035], ["S", 0.7793, 0.3011, 0.1292], ["W", 0.2755, 0.9665, 0.0677], ["S", 0.9438, 0.6358, 0.0048], ["S", 0.9429, 0.6314, 0.1312], ["W", 0.1096, 0.1341, 0.0679], ["S", 0.7806, 0.8026, 0.006], ["S", 0.7755, 0.8004, 0.1319], ["W", 0.2766, 0.4672, 0.0663], ["S", 0.9432, 0.1325, 0.0041], ["S", 0.9436, 0.1354, 0.1308], ["W", 0.4435, 0.8015, 0.0671], ["S", 0.1103, 0.4683, 0.0033], ["S", 0.1107, 0.4666, 0.1299], ["W", 0.4428, 0.3014, 0.0668], ["S", 0.1072, 0.9656, 0.0061], ["S", 0.1109, 0.9686, 0.1318], ["W", 0.6115, 0.6349, 0.0673], ["S", 0.2748, 0.2985, 0.0037], ["S", 0.2765, 0.3023, 0.1298], ["W", 0.7772, 0.9675, 0.068], ["S", 0.4455, 0.6364, 0.0042], ["S", 0.443, 0.6336, 0.1299], ["W", 0.6104, 0.1342, 0.0671], ["S", 0.2762, 0.8011, 0.0042], ["S", 0.2768, 0.8001, 0.1307], ["W", 0.7767, 0.4671, 0.067], ["S", 0.4422, 0.1327, 0.0044], ["S", 0.4421, 0.1345, 0.1296], ["W", 0.9432, 0.8004, 0.0694], ["S", 0.6106, 0.4679, 0.0038], ["S", 0.61, 0.4674, 0.13], ["W", 0.9443, 0.3008, 0.0664], ["S", 0.6112, 0.9677, 0.0041], ["S", 0.6094, 0.9671, 0.1304], ["O", 0.3346, 0.7221, 0.6673], ["Be", 0.303, 0.4642, 0.5476], ["O", 0.6721, 0.6276, 0.5782], ["O", 0.4152, 0.3435, 0.6879], ["O", 0.7623, 0.1139, 0.7582], ["O", 0.4129, 0.8967, 0.7446], ["O", 0.4626, 0.3775, 0.3291], ["O", 0.2135, 0.1304, 0.3202], ["O", 0.0517, 0.4892, 0.5159], ["Be", 0.8668, 0.0907, 0.6329], ["O", 0.9713, 0.0561, 0.78], ["O", 0.7752, 0.4927, 0.2921], ["O", 0.5117, 0.0075, 0.4532], ["Be", 0.5134, 0.6456, 0.9002], ["O", 0.9076, 0.9818, 0.4835], ["Be", 0.9433, 0.4607, 0.4147], ["Be", 0.3348, 0.2542, 0.2941], ["Si", 0.1271, 0.7166, 0.3667], ["Be", 0.5503, 0.1646, 0.8478], ["Be", 0.5867, 0.9054, 0.2738], ["Be", 0.71, 0.2166, 0.7579], ["Si", 0.6217, 0.5856, 0.5151], ["Be", 0.3699, 0.9595, 0.4807], ["Be", 0.7275, 0.4563, 0.4529], ["Si", 0.5082, 0.3761, 0.3934], ["Be", 0.9098, 0.8322, 0.3718], ["Be", 0.9939, 0.009, 0.4253], ["Be", 0.7545, 0.3635, 0.2646], ["Be", 0.8742, 0.7272, 0.6756], ["O", 0.052, 0.6289, 0.5996], ["O", 0.6557, 0.22, 0.5242], ["Si", 0.8597, 0.0671, 0.522], ["O", 0.9274, 0.087, 0.5808], ["O", 0.9065, 0.8274, 0.728], ["Be", 0.8942, 0.8141, 0.4828], ["Be", 0.1265, 0.2765, 0.8415], ["O", 0.9091, 0.2277, 0.4961], ["O", 0.0043, 0.7805, 0.5186], ["O", 0.3333, 0.6313, 0.7586], ["O", 0.4604, 0.49, 0.7818], ["Be", 0.3938, 0.6849, 0.6143], ["O", 0.2065, 0.3689, 0.4978], ["Be", 0.7585, 0.6225, 0.2858], ["O", 0.0396, 0.396, 0.4172], ["Be", 0.3129, 0.7171, 0.4203], ["O", 0.9594, 0.2101, 0.8458], ["Be", 0.5738, 0.0541, 0.5146], ["O", 0.6731, 0.2652, 0.8117], ["O", 0.9634, 0.5834, 0.3769], ["O", 0.4487, 0.2268, 0.873], ["O", 0.6173, 0.2719, 0.2278], ["Be", 0.6434, 0.9643, 0.5939], ["Be", 0.4698, 0.7916, 0.7414], ["O", 0.419, 0.8183, 0.278], ["O", 0.9051, 0.9694, 0.3702], ["O", 0.6797, 0.4596, 0.3948], ["O", 0.438, 0.6127, 0.3223], ["Si", 0.2882, 0.1021, 0.8544], ["Be", 0.2756, 0.1277, 0.4416], ["Be", 0.8406, 0.0877, 0.8055], ["O", 0.6229, 0.6025, 0.2605], ["O", 0.2047, 0.6266, 0.3468], ["Si", 0.2357, 0.5801, 0.7043], ["O", 0.8992, 0.3631, 0.6324], ["O", 0.1938, 0.7654, 0.4293], ["Si", 0.1466, 0.9616, 0.643], ["O", 0.0795, 0.5587, 0.7022], ["Be", 0.5679, 0.9115, 0.8547], ["O", 0.2848, 0.342, 0.5956], ["O", 0.7238, 0.949, 0.8432], ["O", 0.2098, 0.053, 0.5885], ["O", 0.4398, 0.814, 0.3836], ["O", 0.365, 0.0583, 0.2622], ["Be", 0.1066, 0.8436, 0.4658], ["Be", 0.7204, 0.7714, 0.7353], ["O", 0.6883, 0.0031, 0.5339], ["O", 0.2522, 0.9149, 0.6643], ["O", 0.6537, 0.4606, 0.7522], ["O", 0.7132, 0.0789, 0.6415], ["O", 0.3118, 0.0457, 0.7981], ["Be", 0.6175, 0.5617, 0.8036], ["Be", 0.5088, 0.3958, 0.8799], ["Be", 0.3805, 0.4758, 0.3545], ["O", 0.8244, 0.7037, 0.3375], ["O", 0.7049, 0.0305, 0.3827], ["O", 0.8397, 0.2897, 0.2679], ["O", 0.9911, 0.8494, 0.4272], ["O", 0.2204, 0.43, 0.6867], ["O", 0.7087, 0.7238, 0.7981], ["O", 0.2275, 0.9789, 0.9], ["O", 0.4146, 0.9729, 0.5414], ["Be", 0.3653, 0.5013, 0.4593], ["O", 0.1237, 0.0575, 0.6883], ["Be", 0.1722, 0.2069, 0.3657], ["O", 0.7098, 0.6969, 0.6761], ["O", 0.4323, 0.4787, 0.8981], ["O", 0.2511, 0.998, 0.4791], ["Be", 0.8148, 0.5575, 0.3524], ["O", 0.1554, 0.8473, 0.3297], ["Be", 0.5863, 0.6933, 0.2985], ["Be", 0.6743, 0.4023, 0.8074], ["O", 0.2781, 0.5855, 0.5749], ["Be", 0.7254, 0.0051, 0.7113], ["O", 0.5729, 0.8041, 0.6078], ["Be", 0.7979, 0.2887, 0.4965], ["Si", 0.7635, 0.821, 0.8538], ["O", 0.6249, 0.8447, 0.728], ["O", 0.7341, 0.7039, 0.4776], ["Be", 0.1368, 0.5758, 0.5617], ["Be", 0.3359, 0.5109, 0.7943], ["O", 0.4889, 0.06, 0.3498], ["Be", 0.0231, 0.0262, 0.8338], ["O", 0.4144, 0.2206, 0.5436], ["Be", 0.7315, 0.4357, 0.706], ["O", 0.1719, 0.1557, 0.8491], ["Si", 0.3382, 0.4082, 0.6547], ["O", 0.1481, 0.1377, 0.4217], ["O", 0.9305, 0.8954, 0.8642], ["O", 0.4566, 0.5442, 0.515], ["Be", 0.2386, 0.0029, 0.3074], ["O", 0.8746, 0.0288, 0.6863], ["O", 0.4631, 0.7494, 0.8732], ["Be", 0.4799, 0.0364, 0.2903], ["Si", 0.5442, 0.9856, 0.3908], ["O", 0.2917, 0.5749, 0.4337], ["O", 0.9916, 0.8195, 0.6286], ["Si", 0.9707, 0.5245, 0.6508], ["O", 0.2183, 0.3678, 0.3557], ["O", 0.4508, 0.4783, 0.4138], ["Si", 0.6154, 0.6851, 0.6253], ["Be", 0.3743, 0.7115, 0.3307], ["Be", 0.5169, 0.4474, 0.2683], ["Be", 0.3262, 0.0518, 0.5444], ["O", 0.2273, 0.4273, 0.8359], ["Be", 0.3986, 0.9724, 0.7934], ["O", 0.6189, 0.0517, 0.259], ["O", 0.4061, 0.3129, 0.2388], ["Be", 0.7663, 0.9546, 0.3518], ["Be", 0.1844, 0.4785, 0.3843], ["Si", 0.9784, 0.9952, 0.7213], ["Be", 0.5636, 0.2896, 0.5242], ["O", 0.8266, 0.4009, 0.4552], ["Be", 0.3326, 0.8606, 0.6908], ["O", 0.7052, 0.2846, 0.7036], ["Be", 0.4944, 0.415, 0.7383], ["Be", 0.2966, 0.215, 0.5758], ["O", 0.6745, 0.8559, 0.3019], ["Si", 0.0682, 0.3768, 0.4812], ["Be", 0.4509, 0.2012, 0.2323], ["O", 0.6702, 0.7246, 0.9021], ["O", 0.6462, 0.4808, 0.8502], ["O", 0.429, 0.2296, 0.4235], ["O", 0.5029, 0.0057, 0.8436], ["O", 0.6358, 0.4449, 0.5025], ["Be", 0.0074, 0.7407, 0.5758], ["O", 0.452, 0.5749, 0.6416], ["Be", 0.7631, 0.241, 0.6549], ["O", 0.8539, 0.5635, 0.6752], ["H", 0.715, 0.1333, 0.2681], ["H", 0.9211, 0.3237, 0.2903], ["H", 0.6323, 0.1946, 0.2179], ["H", 0.3544, 0.7947, 0.2485], ["H", 0.9301, 0.2604, 0.8692], ["H", 0.126, 0.9218, 0.9013], ["H", 0.3389, 0.4454, 0.8787], ["H", 0.3647, 0.7213, 0.8738]]}, "definitions": "The barrier for holes is the channel's valence edge less the insulator's, and that for electrons is the insulator's conduction edge less the channel's. By our own rule, the glass's valence edge passes over one filled level for every 20 anions, which in oxides usually puts it 0.2 to 0.7 eV under the highest, and with nitrogen can put it further. Its conduction edge passes over up to as many empty levels that are spread over fewer than ten atoms.", "run_times": ["r²SCAN and HSE06 on the channel in our DFT code, 2 runs (3 to 12 atoms): 22 to 28 s each on 16 vCPUs (AMD EPYC, Intel Xeon).", "melt, quench and vibrations of the glass with PET-MAD, 6 runs (143 atoms): 2,353 to 3,556 s each on 4 vCPUs (AMD EPYC).", "r²SCAN relaxation of the glass in our DFT code, 6 runs (143 atoms): 131 to 321 s each on 16 vCPUs (AMD EPYC, Intel Xeon).", "levels of the glass in our DFT code, once with HSE06 and twice with dielectric-dependent PBE0, 6 runs (143 atoms): 154 to 404 s each on 16 vCPUs (AMD EPYC, Intel Xeon).", "melt and quench of the film with PET-MAD, 16 runs (166 atoms): 2,643 to 6,066 s each on 4 vCPUs (AMD EPYC).", "relaxation of the sheet on the film with PET-MAD and D3, 16 runs (202 atoms): 219 to 972 s each on 4 vCPUs (AMD EPYC, Intel Xeon).", "r²SCAN+rVV10 relaxation of the stack in our DFT code, 16 runs (202 atoms): 45 to 207 s each on 16 vCPUs (AMD EPYC, Intel Xeon)."]}